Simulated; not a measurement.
{"formula": "Mg2TeI2", "space_group": "R-3m", "property": "orbital make-up of the electronic states", "method": {"name": "r²SCAN+rVV10, with Löwdin's projections of the states", "program": "our DFT code", "known_error": "In our tests on 61 crystals, our DFT code and VASP agreed within 0.05 eV on a centre and 1 point on a share nine times in ten, but another choice of orbitals often changes a share by 10 to 60% of itself, and typically moves a centre by 0.1 eV, or by 0.3 for an early metal's d and 0.7 for a metal's p."}, "notes": ["Our DFT code projects the states on free atoms' orbitals, made orthogonal by Löwdin's method, and our own script averages over energy, so counts and shares are approximate.", "A shell's centre is the mean energy of the middle 80% of its filled states, over all its element's atoms, and its marks are the means around their 10% and 90% points. Its count includes its share of the bonds, so a formally empty shell has one too.", "Energies are from the valence-band top, and states are counted down to −17 eV. A shell may have gaps between its marks, so its centre is a mean and needn't be a level. Weight in a distant band can pull a mark far out, and the centre too.", "The shares of the highest filled and the lowest empty state are means over any states that are degenerate with them. Those within 0.3 eV can differ, since a flatter band nearby can outweigh that state.", "These states are calculated without spin–orbit coupling, which would split I 5p and Te 5p.", "The remaining notes are on the crystal's structure and ground state.", "The gap in r²SCAN+rVV10 is typically 20 to 30% too narrow, by our tests.", "With spin–orbit coupling a gap in r²SCAN+rVV10 is usually too narrow, so it needn't be nearer the real one than the gap without."], "caution": "Some of these results are doubtful; see the notes after them.", "structure": {"cell": {"a": 4.17, "c": 30.85}, "sites": [["Mg", "6c", 0, 0, 0.3892], ["Te", "3a", 0, 0, 0], ["I", "6c", 0, 0, 0.2238]], "relaxed_in": "r²SCAN+rVV10", "starting_structure": "a calculated one, made by putting other elements into a structure from the Materials Project or the Crystallography Open Database and relaxing it with the learned potential PET-OMat"}, "values": {"filled_shells": {"Te 5s": {"electrons_per_atom": 1.9, "centre_eV": -10.4, "lower_mark_eV": -10.8, "upper_mark_eV": -8.9}, "Te 5p": {"electrons_per_atom": 5.4, "centre_eV": -1.92, "lower_mark_eV": -4.0, "upper_mark_eV": -0.5}, "I 5p": {"electrons_per_atom": 5.6, "centre_eV": -2.42, "lower_mark_eV": -4.0, "upper_mark_eV": -1.2}}, "shares_within_0.3_eV_of_the_valence_band_top_percent": {"Te 5p": 90, "I 5p": 7, "the rest": 3}, "shares_within_0.3_eV_of_the_conduction_band_bottom_percent": {"I 5p": 13, "Te 5s": 2, "Te 5p": 2, "the rest": 83}, "shares_of_the_highest_filled_state_percent": {"Te 5p": 94, "I 5p": 3, "the rest": 2}, "shares_of_the_lowest_empty_state_percent": {"I 5p": 12, "Te 5s": 2, "the rest": 86}}, "ground_state": {"method": "r²SCAN+rVV10", "program": "our DFT code", "energy_above_hull_meV_per_atom": 16, "magnetic_order": "none"}, "notes_on_the_results": {"notes": ["The rest of the states lies in shells that aren't named, such as most elements' outer s, or in no orbital, as between the atoms. At the conduction-band bottom it is so large that the named shells are a poor description. Most metals' empty p shells aren't projected on, so their neighbours' counts and shares take in part of that weight."]}, "run_times": {"this_property": ["Our DFT code, r²SCAN+rVV10 single point with density of states (5 atoms, 7×7×7 k-mesh, 16×16×16 k-mesh for the density of states): 21 s on 16 vCPUs (Intel Xeon)."]}}